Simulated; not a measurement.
{"formula": "TlNpO2(CO3)", "space_group": "P6_3/mmc", "property": "relaxed structure and formation energy", "method": {"name": "r²SCAN+U (U = 1 eV on Np)", "program": "dft", "known_error": "On 18 oxides and halides of Np and Pu in our tests, each left out of the fit of its elements' energies, it missed measured formation enthalpies by 0.04 eV per atom on average, but, partly against estimated enthalpies, it put some halides 0.05 to 0.27 too low."}, "notes": ["A learned potential took the relaxation's first steps, and DFT finished it. No distortion of lower symmetry was looked for, except any that an order of spins or orbitals brings, so the crystal may be unstable against one.", "The values with spin–orbit coupling rest on a further run, with no atom moved and the spins started along c. All the others leave it out.", "The hull is built from a list of measured and predicted phases of these elements, in the same method. Most of those were relaxed by a learned potential and then loosely by DFT, which in a few left the potential's cell as it was.", "The energies of the metals with a U, and of O₂, F₂ and Cl₂, each have a shift that is fitted to measured formation enthalpies.", "A label such as O1 counts that element's sites, in the structure's order.", "Our list of phases has no other structure of this formula, so none was compared.", "The moments on neptunium are the spins alone, without the orbital moment, which opposes the spin and is usually as large or larger. The real moments on neptunium, and their order, may be quite different, or they may vanish.", "Neptunium has no stable isotope, so this crystal is radioactive.", "The formation energy isn't corrected for spin–orbit coupling.", "In our tests on NpO₂ and PuO₂, the gap in r²SCAN+U was 0.9 to 1.4 eV too narrow (against the measured gaps in McCleskey et al., J. Appl. Phys. 113, 013515, 2013).", "r²SCAN+U can choose the wrong magnetic order, or give one to a crystal that really has none."], "caution": "Some of these results are doubtful; see the notes after them.", "values": {"formation_energy_eV_per_atom": -2.26, "energy_above_hull_meV_per_atom": 0, "band_gap_eV": 2.55, "gap_is_direct": false, "least_direct_gap_eV": 2.64, "density_g_per_cm3": 7.25, "volume_Å3_per_atom": 15.28, "magnetic_order": "antiferromagnetic", "kind_of_order_is_decided_in_this_method": false, "net_moment_μB_per_formula_unit": 0.0, "band_gap_with_spin_orbit_eV": 2.46, "dimensions_of_bonding": 3, "is_polar": false, "nearest_neighbours_Å": {"C–O": 1.28, "Np–O": 1.82, "Tl–O": 3.08}, "neighbours": {"Tl": "12 O (6 at 3.08 and 6 at 3.17 Å) [TlO₁₂ icosahedron]", "Np": "8 O (2 at 1.82 and 6 at 2.57 Å, the nearest two 180° apart) [distorted NpO₈ hexagonal bipyramid]", "C": "3 O at 1.28 Å", "O1": "1 Np at 1.82 Å and 3 Tl at 3.08 Å", "O2": "1 C at 1.28 Å, 2 Np at 2.57 Å and 2 Tl at 3.17 Å"}, "shortest_distances_of_other_pairs_Å": {"Tl–Np": 4.0}, "lowest_mixture_of_other_formulas": [{"formula": "Tl4NpO2(CO3)3", "space_group": "C2/c", "share_of_atoms": 0.594, "formation_energy_eV_per_atom": -1.714, "structure_is_by_analogy": true}, {"formula": "Np2O5", "space_group": "C2/c", "share_of_atoms": 0.219, "formation_energy_eV_per_atom": -3.232, "structure_is_from": "the Materials Project"}, {"formula": "CO2", "space_group": "Pa-3", "share_of_atoms": 0.094, "formation_energy_eV_per_atom": -1.463, "structure_is_from": "the Materials Project"}, {"formula": "NpO2", "space_group": "Fm-3m", "share_of_atoms": 0.094, "formation_energy_eV_per_atom": -3.662, "structure_is_from": "the Materials Project"}], "energy_above_that_mixture_meV_per_atom": -54}, "structure": {"cell": {"a": 5.126, "c": 10.746}, "sites": [["Tl", "2a", 0, 0, 0], ["Np", "2c", "1/3", "2/3", 0.25], ["C", "2d", "1/3", "2/3", 0.75], ["O", "4f", "1/3", "2/3", 0.0806], ["O", "6h", 0.8113, 0.6226, 0.25]], "relaxed_in": "r²SCAN+U (U = 1 eV on Np)", "before_relaxation": {"source": "a guess, made by putting other elements into another crystal's structure, and relaxing or resizing it with learned potentials", "space_group": "P6_3/mmc", "cell": {"a": 5.069, "c": 11.188}, "sites": [["Tl", "2a", 0, 0, 0], ["Np", "2c", "1/3", "2/3", 0.25], ["C", "2d", "1/3", "2/3", 0.75], ["O", "4f", "1/3", "2/3", 0.0855], ["O", "6h", 0.8133, 0.6266, 0.25]]}}, "notes_on_the_results": {"notes": ["The lowest orders that were compared lie within 1 meV per magnetic atom of each other, so in this method the crystal would order only below about 10 K, if at all, unless other pairs of spins couple more strongly.", "Through its 12 O, Tl shares faces with 2 Tl and 6 Np, edges with 6 Tl, and corners with 6 C. Through its 8 O, Np shares faces with 6 Tl, edges with 3 C, and corners with 6 Np. Through its 3 O, C shares edges with 3 Np, and corners with 6 Tl.", "The formation energy is relative to hcp Tl, Np's fitted energy, graphite and O₂'s fitted energy.", "The relaxed crystal is itself among the listed phases, one built by analogy with a form of KPuCO₅.", "The magnetic order is undecided, since the lowest states are too close to rank with confidence.", "An order of the f orbitals shifts atoms by up to 0.06 Å, which is averaged out in the structure that is given.", "Occupations of the f shells' natural orbitals, out of 1 for each spin, with U = 1 eV on Np: Np, majority 1.00 × 2, 0.57, 0.22 × 2, 0.05, 0.01 and minority 0.48, 0.17 × 2, 0.05, 0.01 × 2, 0.00. These 5f orbitals are found without spin–orbit coupling, which would mix them, so the real states are combinations of them.", "The electrons with a U may settle in several states, and this is the lowest that a search found in this cell. The orbitals with a U have less symmetry than the starting structure, and the atoms were free to follow.", "The band gap is indirect, from A to M. The least direct gap lies at A."]}, "run_times": {"relaxation_and_ground_state": ["The learned potential PET-OMat, first guess at the structure, which DFT may not use (16 atoms): 8 s on 4 vCPUs (AMD EPYC).", "r²SCAN+U single point, 11 runs: from 15 s (16 atoms, 32 k-points, light settings) to 2.4 min (16 atoms, 48 k-points, spin-polarised) on 4 vCPUs (Intel Xeon), summing to 11 min.", "r²SCAN+U single point, 6 runs (spin-polarised): from 17 s to 34 s (both of those: 32 atoms, 16 k-points, light settings) on 16 vCPUs (Intel Xeon), summing to 2.5 min.", "r²SCAN+U search for the lowest filling of the orbitals, 3 runs (16 atoms, spin-polarised, light settings): from 33 s (16 k-points) to 5.9 min (18 k-points) on 4 vCPUs (Intel Xeon), summing to 7.4 min.", "r²SCAN+U relaxation, 5 runs (16 atoms, spin-polarised): from 59 s (180 k-points, 2 steps) to 3.9 min (50 k-points, 11 steps) on 16 vCPUs, summing to 11 min.", "r²SCAN+U single point with band energies, 2 runs (16 atoms, 180 k-points, spin-polarised): 82 s (bands at 20 k-points) and 2.4 min (bands at 94 k-points) on 16 vCPUs (Intel Xeon).", "r²SCAN+U single point with band energies (16 atoms, 32 k-points, bands at 10 k-points, spin-polarised): 1.8 min on 4 vCPUs (Intel Xeon).", "r²SCAN+U+SOC single point with band energies (16 atoms, 32 k-points, bands at 10 k-points): 99 s on 16 vCPUs (Intel Xeon).", "Together these used 6.4 vCPU-hours."]}}